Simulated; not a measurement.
{"series": "Fluorite oxides with 2 Ba on cation sites and 2 anion vacancies, in a cell of 32 formula units, as a (001) film at -2% strain", "what_changes": "the host", "about": "These values are gathered from the members' own records, and the series may have further members that aren't given here. A pair of members is compared in the methods that have both. The methods disagree on it if two put it in opposite orders, each by more than any stated margin, and it's otherwise too close to tell if one is within that margin. Signs are counted likewise. A percentage is null where the mean size is within the margin. Agreement between methods doesn't show that they're right.", "quantities": [{"quantity": "the monoclinic (P2₁/c) phase's energy over that of the polar phase in the film's named orientation, in meV per formula unit", "methods_and_checks": ["DFT, from structures that the learned potential PET-MAD proposed. Each semilocal functional has its own relaxations, and any other method is a single point on those of r²SCAN+rVV10. A film is a bulk cell, strained from its own composition's stress-free polar phase. This phase takes its lowest orientation on that plane in r²SCAN+rVV10, while the polar one that it's set against isn't turned. The other methods mostly keep that orientation, which needn't be their lowest. The nearest checks against measurements follow, for r²SCAN+rVV10. The tetragonal phase's energy over the monoclinic's at 0 K, against the heats of that change in hot HfO2 and ZrO2: 28% too high on 2 values (mark 30%); the change is 98% off. This missed our marks. Whether the dopants with which one lab found a high remanent polarisation (Y, La, Sr, Ba, Nd, Sm and Er) favour polar over monoclinic HfO2, at 6.25%, more than those with a low one (Al, Ga, In, Mg, Co and Ni): 42 of 42 pairs go the right way. This met our marks. The order within either group wasn't tested. Which way HfO2's phases move with more Y, Sr, Ba, Mg or Ce, against experiment: 5 of 6 go the right way. This met our marks. The wrong one is Mg's."], "members": [{"member": "Hf0.5Zr0.5O2", "r²SCAN": -20.0, "PBEsol": -20.0, "LDA": -8.8, "HSE06": -25.7}, {"member": "HfO2", "note": "Its own record lists a doubt. The cell that is listed as the monoclinic phase is strongly distorted, and lies 36% of the way to the tetragonal phase.", "r²SCAN": 0.4, "PBEsol": 6.8, "LDA": 22.6, "HSE06": -11.8}, {"member": "ZrO2", "r²SCAN": -17.0, "PBEsol": -17.6, "LDA": -5.8, "HSE06": -23.4}]}, {"quantity": "the tetragonal (P4₂/nmc) phase's energy over that of the polar phase in the film's named orientation, in meV per formula unit", "methods_and_checks": ["DFT, from structures that the learned potential PET-MAD proposed. Each semilocal functional has its own relaxations, and any other method is a single point on those of r²SCAN+rVV10. A film is a bulk cell, strained from its own composition's stress-free polar phase. This phase takes its lowest orientation on that plane in r²SCAN+rVV10, while the polar one that it's set against isn't turned. The other methods mostly keep that orientation, which needn't be their lowest. The nearest checks against measurements follow, for r²SCAN+rVV10. The tetragonal phase's energy over the monoclinic's at 0 K, against the heats of that change in hot HfO2 and ZrO2: 28% too high on 2 values (mark 30%); the change is 98% off. This missed our marks. Whether the dopants with which one lab found a high remanent polarisation (Y, La, Sr, Ba, Nd, Sm and Er) favour polar over monoclinic HfO2, at 6.25%, more than those with a low one (Al, Ga, In, Mg, Co and Ni): 42 of 42 pairs go the right way. This met our marks. The order within either group wasn't tested. Which way HfO2's phases move with more Y, Sr, Ba, Mg or Ce, against experiment: 5 of 6 go the right way. This met our marks. The wrong one is Mg's."], "members": [{"member": "Hf0.5Zr0.5O2", "note": "Its own record lists a doubt. The cell that is listed as tetragonal is so only on average. It has distorted with the cell's own period, and only 36% of the Hf and Zr that could have eight bonds keep them. An undistorted tetragonal phase would lie higher.", "r²SCAN": 2.5, "PBEsol": -4.3, "LDA": -9.8, "HSE06": -6.0}, {"member": "HfO2", "note": "Its own record lists a doubt. The cell that is listed as tetragonal is so only on average. It has distorted with the cell's own period, and only 31% of the Hf and Zr that could have eight bonds keep them. An undistorted tetragonal phase would lie higher.", "r²SCAN": 9.1, "PBEsol": 2.7, "LDA": 0.5, "HSE06": -3.1}, {"member": "ZrO2", "note": "Its own record lists a doubt. The cell that is listed as tetragonal is so only on average. It has distorted with the cell's own period, and only 49% of the Hf and Zr that could have eight bonds keep them. An undistorted tetragonal phase would lie higher.", "r²SCAN": -5.1, "PBEsol": -8.0, "LDA": -18.6, "HSE06": -9.7}]}, {"quantity": "the best-oriented polar phase's energy over that of the polar phase in the film's named orientation, in meV per formula unit", "methods_and_checks": ["DFT, from structures that the learned potential PET-MAD proposed. Each semilocal functional has its own relaxations, and any other method is a single point on those of r²SCAN+rVV10. A film is a bulk cell, strained from its own composition's stress-free polar phase. This phase takes its lowest orientation on that plane in r²SCAN+rVV10, while the polar one that it's set against isn't turned. The other methods mostly keep that orientation, which needn't be their lowest. The nearest checks against measurements follow, for r²SCAN+rVV10. The tetragonal phase's energy over the monoclinic's at 0 K, against the heats of that change in hot HfO2 and ZrO2: 28% too high on 2 values (mark 30%); the change is 98% off. This missed our marks. Whether the dopants with which one lab found a high remanent polarisation (Y, La, Sr, Ba, Nd, Sm and Er) favour polar over monoclinic HfO2, at 6.25%, more than those with a low one (Al, Ga, In, Mg, Co and Ni): 42 of 42 pairs go the right way. This met our marks. The order within either group wasn't tested. Which way HfO2's phases move with more Y, Sr, Ba, Mg or Ce, against experiment: 5 of 6 go the right way. This met our marks. The wrong one is Mg's."], "members": [{"member": "Hf0.5Zr0.5O2", "r²SCAN+rVV10": -22.2, "r²SCAN": -21.4, "PBEsol": -21.5, "LDA": -22.6, "HSE06": -26.3}, {"member": "HfO2", "r²SCAN+rVV10": -22.5, "r²SCAN": -21.6, "PBEsol": -21.7, "LDA": -22.7, "HSE06": -32.2}, {"member": "ZrO2", "r²SCAN+rVV10": -21.9, "r²SCAN": -21.0, "PBEsol": -21.4, "LDA": -22.6, "HSE06": -20.9}], "agreement": {"margin": 2.0, "all methods": {"on_each_member's_sign": {"agree": 3, "disagree": 0}, "on_each_pair's_order": {"agree": 0, "disagree": 0, "too_close_to_tell": 3}}, "r²SCAN against r²SCAN+rVV10": {"on_each_member's_sign": {"agree": 3, "disagree": 0}, "on_each_pair's_order": {"agree": 0, "disagree": 0, "too_close_to_tell": 3}, "mean_difference": 0.867, "mean_absolute_difference_in_changes_between_members_as_percent_of_their_mean_size": null}, "PBEsol against r²SCAN+rVV10": {"on_each_member's_sign": {"agree": 3, "disagree": 0}, "on_each_pair's_order": {"agree": 0, "disagree": 0, "too_close_to_tell": 3}, "mean_difference": 0.667, "mean_absolute_difference_as_percent_of_the_mean_size": 3.0, "mean_absolute_difference_in_changes_between_members_as_percent_of_their_mean_size": null}, "LDA against r²SCAN+rVV10": {"on_each_member's_sign": {"agree": 3, "disagree": 0}, "on_each_pair's_order": {"agree": 0, "disagree": 0, "too_close_to_tell": 3}, "mean_difference": -0.433, "mean_absolute_difference_as_percent_of_the_mean_size": 2.0, "mean_absolute_difference_in_changes_between_members_as_percent_of_their_mean_size": null}, "HSE06 against r²SCAN+rVV10": {"on_each_member's_sign": {"agree": 3, "disagree": 0}, "on_each_pair's_order": {"agree": 0, "disagree": 0, "too_close_to_tell": 3}, "mean_difference": -4.27, "mean_absolute_difference_as_percent_of_the_mean_size": 22.2, "mean_absolute_difference_in_changes_between_members_as_percent_of_their_mean_size": null}}}, {"quantity": "the polar phase's gap, in eV", "methods_and_checks": ["DFT, from structures that the learned potential PET-MAD proposed. Each semilocal functional has its own relaxations, and any other method is a single point on those of r²SCAN+rVV10. A film is a bulk cell, strained from its own composition's stress-free polar phase. The gap counts a defect's level. The nearest checks against measurements follow. The HSE06 gap, against a film of Hf0.5Zr0.5O2: 6% too high on 1 value (mark 10%). This met our marks."], "members": [{"member": "Hf0.5Zr0.5O2", "r²SCAN+rVV10": 4.3, "r²SCAN": 4.33, "PBEsol": 3.77, "LDA": 3.75, "HSE06": 5.39}, {"member": "HfO2", "r²SCAN+rVV10": 4.41, "r²SCAN": 4.45, "PBEsol": 3.84, "LDA": 3.82, "HSE06": 5.49}, {"member": "ZrO2", "r²SCAN+rVV10": 4.15, "r²SCAN": 4.19, "PBEsol": 3.65, "LDA": 3.64, "HSE06": 5.24}], "agreement": {"margin": 0.03, "all methods": {"on_each_member's_sign": {"agree": 3, "disagree": 0}, "on_each_pair's_order": {"agree": 3, "disagree": 0}}, "r²SCAN against r²SCAN+rVV10": {"on_each_member's_sign": {"agree": 3, "disagree": 0}, "on_each_pair's_order": {"agree": 3, "disagree": 0}, "mean_difference": 0.0367, "mean_absolute_difference_as_percent_of_the_mean_size": 0.9, "mean_absolute_difference_in_changes_between_members_as_percent_of_their_mean_size": 3.8}, "PBEsol against r²SCAN+rVV10": {"on_each_member's_sign": {"agree": 3, "disagree": 0}, "on_each_pair's_order": {"agree": 3, "disagree": 0}, "mean_difference": -0.533, "mean_absolute_difference_as_percent_of_the_mean_size": 12.4, "mean_absolute_difference_in_changes_between_members_as_percent_of_their_mean_size": 26.9}, "LDA against r²SCAN+rVV10": {"on_each_member's_sign": {"agree": 3, "disagree": 0}, "on_each_pair's_order": {"agree": 3, "disagree": 0}, "mean_difference": -0.55, "mean_absolute_difference_as_percent_of_the_mean_size": 12.8, "mean_absolute_difference_in_changes_between_members_as_percent_of_their_mean_size": 30.8}, "HSE06 against r²SCAN+rVV10": {"on_each_member's_sign": {"agree": 3, "disagree": 0}, "on_each_pair's_order": {"agree": 3, "disagree": 0}, "mean_difference": 1.09, "mean_absolute_difference_as_percent_of_the_mean_size": 25.3, "mean_absolute_difference_in_changes_between_members_as_percent_of_their_mean_size": 3.8}}}, {"quantity": "the barrier to uniform reversal across the cation planes, in meV per formula unit", "methods_and_checks": ["DFT, from structures that the learned potential PET-MAD proposed. Each semilocal functional has its own relaxations, and any other method is a single point on those of r²SCAN+rVV10. A film is a bulk cell, strained from its own composition's stress-free polar phase. A barrier is its top over the starting state, so it leaves out the larger climb from any lower structure on the way. Barriers have no measured values. The nearest checks against measurements follow, for r²SCAN+rVV10. The steepest slope of a uniform reversal's energy against its polarisation, on the route where it's least, against the coercive fields along c of (111) HfO2 films with Ce, Y or Zr: 7.7 times as large on 5 values (mark 50%). This missed our marks. Films switch by nuclei and moving walls."], "members": [{"member": "Hf0.5Zr0.5O2", "r²SCAN+rVV10": 114.3, "r²SCAN": 119.6, "PBEsol": 114.6, "LDA": 118.2, "HSE06": 128.7}, {"member": "HfO2", "r²SCAN+rVV10": 127.4, "r²SCAN": 132.7, "PBEsol": 126.0, "LDA": 129.2, "HSE06": 139.2}, {"member": "ZrO2", "r²SCAN+rVV10": 103.1, "r²SCAN": 108.7, "PBEsol": 104.8, "LDA": 109.0, "HSE06": 120.2}], "agreement": {"margin": 2.0, "all methods": {"on_each_member's_sign": {"agree": 3, "disagree": 0}, "on_each_pair's_order": {"agree": 3, "disagree": 0}}, "r²SCAN against r²SCAN+rVV10": {"on_each_member's_sign": {"agree": 3, "disagree": 0}, "on_each_pair's_order": {"agree": 3, "disagree": 0}, "mean_difference": 5.4, "mean_absolute_difference_as_percent_of_the_mean_size": 4.7, "mean_absolute_difference_in_changes_between_members_as_percent_of_their_mean_size": 1.2}, "PBEsol against r²SCAN+rVV10": {"on_each_member's_sign": {"agree": 3, "disagree": 0}, "on_each_pair's_order": {"agree": 3, "disagree": 0}, "mean_difference": 0.2, "mean_absolute_difference_as_percent_of_the_mean_size": 1.0, "mean_absolute_difference_in_changes_between_members_as_percent_of_their_mean_size": 12.8}, "LDA against r²SCAN+rVV10": {"on_each_member's_sign": {"agree": 3, "disagree": 0}, "on_each_pair's_order": {"agree": 3, "disagree": 0}, "mean_difference": 3.87, "mean_absolute_difference_in_changes_between_members_as_percent_of_their_mean_size": 16.9}, "HSE06 against r²SCAN+rVV10": {"on_each_member's_sign": {"agree": 3, "disagree": 0}, "on_each_pair's_order": {"agree": 3, "disagree": 0}, "mean_difference": 14.4, "mean_absolute_difference_as_percent_of_the_mean_size": 12.6, "mean_absolute_difference_in_changes_between_members_as_percent_of_their_mean_size": 21.8}}}, {"quantity": "the barrier on the lowest free path found, in meV per formula unit", "methods_and_checks": ["DFT, from structures that the learned potential PET-MAD proposed. Each semilocal functional has its own relaxations, and any other method is a single point on those of r²SCAN+rVV10. A film is a bulk cell, strained from its own composition's stress-free polar phase. A barrier is its top over the starting state, so it leaves out the larger climb from any lower structure on the way. On a free path the rows of atoms needn't reverse in step, so its barrier depends on the cell's size. The main method is r²SCAN+rVV10. The other methods have only the saddle that is highest in the main one. Barriers have no measured values. The nearest checks against measurements follow, for r²SCAN+rVV10. The steepest slope of a uniform reversal's energy against its polarisation, on the route where it's least, against the coercive fields along c of (111) HfO2 films with Ce, Y or Zr: 7.7 times as large on 5 values (mark 50%). This missed our marks. Films switch by nuclei and moving walls."], "members": [{"member": "Hf0.5Zr0.5O2", "note": "Not every route had a reversed state to search towards. Its own record lists a doubt. In PET-MAD the free path passes through a structure 38 meV per formula unit below both polar states. The barrier that is given counts from the start, and the climb out of that structure is larger.", "r²SCAN+rVV10": 10.8, "r²SCAN": 11.8, "PBEsol": 11.3, "LDA": 11.8, "HSE06": 13.9}, {"member": "HfO2", "note": "Not every route had a reversed state to search towards. Its own record lists a doubt. In PET-MAD the free path passes through a structure 37 meV per formula unit below both polar states. The barrier that is given counts from the start, and the climb out of that structure is larger.", "r²SCAN+rVV10": 13.3, "r²SCAN": 14.2, "PBEsol": 13.2, "LDA": 13.9, "HSE06": 14.9}, {"member": "ZrO2", "note": "Not every route had a reversed state to search towards. Its own record lists a doubt. In PET-MAD the free path passes through a structure 35 meV per formula unit below both polar states. The barrier that is given counts from the start, and the climb out of that structure is larger.", "r²SCAN+rVV10": 10.1, "r²SCAN": 11.1, "PBEsol": 10.5, "LDA": 11.1, "HSE06": 12.8}], "agreement": {"margin": 2.0, "all methods": {"on_each_member's_sign": {"agree": 3, "disagree": 0}, "on_each_pair's_order": {"agree": 1, "disagree": 0, "too_close_to_tell": 2}}, "r²SCAN against r²SCAN+rVV10": {"on_each_member's_sign": {"agree": 3, "disagree": 0}, "on_each_pair's_order": {"agree": 2, "disagree": 0, "too_close_to_tell": 1}, "mean_difference": 0.967, "mean_absolute_difference_as_percent_of_the_mean_size": 8.5, "mean_absolute_difference_in_changes_between_members_as_percent_of_their_mean_size": 3.1}, "PBEsol against r²SCAN+rVV10": {"on_each_member's_sign": {"agree": 3, "disagree": 0}, "on_each_pair's_order": {"agree": 1, "disagree": 0, "too_close_to_tell": 2}, "mean_difference": 0.267, "mean_absolute_difference_as_percent_of_the_mean_size": 2.9, "mean_absolute_difference_in_changes_between_members_as_percent_of_their_mean_size": 18.8}, "LDA against r²SCAN+rVV10": {"on_each_member's_sign": {"agree": 3, "disagree": 0}, "on_each_pair's_order": {"agree": 2, "disagree": 0, "too_close_to_tell": 1}, "mean_difference": 0.867, "mean_absolute_difference_as_percent_of_the_mean_size": 7.6, "mean_absolute_difference_in_changes_between_members_as_percent_of_their_mean_size": 12.5}, "HSE06 against r²SCAN+rVV10": {"on_each_member's_sign": {"agree": 3, "disagree": 0}, "on_each_pair's_order": {"agree": 1, "disagree": 0, "too_close_to_tell": 2}, "mean_difference": 2.47, "mean_absolute_difference_as_percent_of_the_mean_size": 21.6, "mean_absolute_difference_in_changes_between_members_as_percent_of_their_mean_size": 46.9}}}, {"quantity": "the polarisation that reverses across the cation planes, in μC/cm²", "methods_and_checks": ["DFT, from structures that the learned potential PET-MAD proposed. Each semilocal functional has its own relaxations, and any other method is a single point on those of r²SCAN+rVV10. A film is a bulk cell, strained from its own composition's stress-free polar phase. The nearest checks against measurements follow, for r²SCAN+rVV10. The polarisation by the tetragonal route, against spontaneous ones inferred from Y-doped HfO2 films: 12% off on 3 values (mark 20%). This met our marks. That polarisation, against √3 times the remanent one of (111) HfO2 films with Ce, Y or Zr: 2.1 times as large on 5 values (mark 20%); the changes are 46% off; 2 of 2 go the right way. This missed our marks. A remanent value counts only the part of a film that is polar and switches."], "members": [{"member": "Hf0.5Zr0.5O2", "r²SCAN+rVV10": 57.7, "r²SCAN": 59.2, "PBEsol": 58.6, "LDA": 58.9}, {"member": "HfO2", "r²SCAN+rVV10": 59.2, "r²SCAN": 60.5, "PBEsol": 59.7, "LDA": 59.8}, {"member": "ZrO2", "r²SCAN+rVV10": 56.8, "r²SCAN": 58.3, "PBEsol": 57.9, "LDA": 58.5}], "agreement": {"margin": 0.3, "all methods": {"on_each_member's_sign": {"agree": 3, "disagree": 0}, "on_each_pair's_order": {"agree": 3, "disagree": 0}}, "r²SCAN against r²SCAN+rVV10": {"on_each_member's_sign": {"agree": 3, "disagree": 0}, "on_each_pair's_order": {"agree": 3, "disagree": 0}, "mean_difference": 1.43, "mean_absolute_difference_as_percent_of_the_mean_size": 2.5, "mean_absolute_difference_in_changes_between_members_as_percent_of_their_mean_size": 8.3}, "PBEsol against r²SCAN+rVV10": {"on_each_member's_sign": {"agree": 3, "disagree": 0}, "on_each_pair's_order": {"agree": 3, "disagree": 0}, "mean_difference": 0.833, "mean_absolute_difference_as_percent_of_the_mean_size": 1.4, "mean_absolute_difference_in_changes_between_members_as_percent_of_their_mean_size": 25.0}, "LDA against r²SCAN+rVV10": {"on_each_member's_sign": {"agree": 3, "disagree": 0}, "on_each_pair's_order": {"agree": 3, "disagree": 0}, "mean_difference": 1.17, "mean_absolute_difference_as_percent_of_the_mean_size": 2.0, "mean_absolute_difference_in_changes_between_members_as_percent_of_their_mean_size": 45.8}}}]}